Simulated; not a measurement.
{"formula": "CoIr", "space_group": "Pmma", "property": "orbital make-up of the electronic states", "method": {"name": "r²SCAN, with Löwdin's projections of the states", "program": "our DFT code", "known_error": "In our tests on 61 crystals, our DFT code and VASP agreed within 0.05 eV on a centre and 1 point on a share nine times in ten, but another choice of orbitals often changes a share by 10 to 60% of itself, and typically moves a centre by 0.1 eV, or by 0.3 for an early metal's d and 0.7 for a metal's p."}, "notes": ["Our DFT code projects the states on free atoms' orbitals, made orthogonal by Löwdin's method, and our own script averages over energy, so counts and shares are approximate.", "A shell's centre is the mean energy of the middle 80% of its filled states, over all its element's atoms, and its marks are the means around their 10% and 90% points. Its count includes its share of the bonds, so a formally empty shell has one too.", "Energies are from the Fermi level, and states are counted down to −12 eV. A shell may have gaps between its marks, so its centre is a mean and needn't be a level. Weight in a distant band can pull a mark far out, and the centre too.", "Densities of states are of both spins, and are converged to about 5%, except beside narrow peaks and in dips. Those at the Fermi level are averaged over about 0.1 eV, so beside a steep edge they take in its tail.", "The rest of the states lies in shells that aren't named, such as most elements' outer s, or in no orbital, as between the atoms. Most metals' empty p shells aren't projected on, so their neighbours' counts and shares take in part of that weight.", "These states are calculated without spin–orbit coupling, which would split Ir 5d.", "The remaining notes are on the crystal's structure and ground state.", "r²SCAN puts the magnetic metals Cr, Fe and Co too low in energy beside many of their compounds, so one that has been made can seem unstable, most of all where that element is among its competing phases.", "r²SCAN can give a metal moments that are too large, or that the real one lacks, and can choose the wrong order."], "caution": "The crystal's structure or ground state is in some doubt; see the notes after the results.", "structure": {"cell": {"a": 4.177, "b": 2.696, "c": 4.488}, "sites": [["Co", "2e", 0.25, 0, 0.1616], ["Ir", "2f", 0.25, 0.5, 0.6789]], "relaxed_in": "r²SCAN", "starting_structure": "a calculated one from the Open Quantum Materials Database"}, "values": {"filled_shells": {"Co 3d": {"electrons_per_atom": 7.6, "centre_eV": -2.87, "lower_mark_eV": -5.4, "upper_mark_eV": -0.8}, "Ir 5d": {"electrons_per_atom": 8.0, "centre_eV": -3.67, "lower_mark_eV": -6.2, "upper_mark_eV": -0.8}}, "states_at_the_fermi_level_per_eV_per_atom": 0.94, "mean_states_per_eV_per_atom_in_ranges_from_the_fermi_level": {"−1.5 to 0 eV": 1.2, "−0.3 to 0 eV": 1.14, "0 to 0.3 eV": 0.84, "0 to 1.5 eV": 1.13}, "shares_at_the_fermi_level_percent": {"Co 3d": 48, "Ir 5d": 44, "the rest": 8}, "states_at_the_fermi_level_per_eV_per_atom_of_its_element": {"Co 3d": 0.91, "Ir 5d": 0.82}}, "ground_state": {"method": "r²SCAN", "program": "our DFT code", "energy_above_hull_meV_per_atom": 39, "magnetic_order": "antiferromagnetic"}, "notes_on_the_results": {"notes": ["Within 1.5 eV of the Fermi level the density of states, per eV and atom and averaged over about 0.1 eV, is highest (1.90) at +1.00 eV. It stays above half of that from +0.43 to +1.28 eV. Within 1.5 eV of the Fermi level it is lowest (0.53) at the upper end of that range.", "The remaining notes are on the crystal's structure and ground state.", "Another structure of this formula, one from the Materials Project in space group P-6m2, lies 28 meV per atom below the crystal."]}, "run_times": {"this_property": ["Our DFT code, r²SCAN single point with density of states (8 atoms, 468 k-points, 3,072-point k-mesh for the density of states, spin-polarised): 40 s on 16 vCPUs (AMD EPYC)."]}}